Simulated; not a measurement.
{"formula": "NaTl3VCl6", "space_group": "R-3m", "property": "Bader charges", "method": {"name": "r²SCAN+U+rVV10 (U = 1 eV on V), with Bader's analysis of the density", "program": "our DFT code", "known_error": "In our tests on over 100 crystals, our DFT code's and VASP's mean charges of an element differed by 0.01 e in the median, and by about 0.3 e at most, in perchlorates, where our DFT code's match a calculation with all the electrons."}, "notes": ["A Bader charge is not an oxidation state: in a salt it's usually smaller, and in an alloy it also counts how the atoms share the space.", "Our own script averages the atoms' charges, and gives any maximum of the density on a bond between two like atoms of a non-metal or metalloid to those atoms.", "The values leave out spin–orbit coupling.", "The remaining notes are on the crystal's structure and ground state.", "In our tests on five chlorides and bromides, the gap in r²SCAN with a U was up to 1.5 eV too narrow.", "With spin–orbit coupling a gap in r²SCAN+U+rVV10 is usually too narrow, so it needn't be nearer the real one than the gap without.", "r²SCAN+U+rVV10 can choose the wrong magnetic order, or give one to a crystal that really has none."], "values": {"mean_charges_e": {"Na": 0.87, "Tl": 0.75, "V": 1.43, "Cl": -0.76}, "mean_basin_volumes_Å3": {"Na": 8.8, "Tl": 34.0, "V": 11.3, "Cl": 31.8}}, "structure": {"cell": {"a": 12.818, "c": 6.722}, "sites": [["Na", "3a", 0, 0, 0], ["Tl", "9e", 0.5, 0, 0], ["V", "3b", 0, 0, 0.5], ["Cl", "18h", 0.091, 0.909, 0.7241]], "relaxed_in": "r²SCAN+U+rVV10 (U = 1 eV on V)", "starting_structure": "a calculated one, made by putting other elements into a structure from the Materials Project or the Crystallography Open Database and relaxing it with the learned potential PET-OMat"}, "ground_state": {"method": "r²SCAN+U+rVV10", "program": "our DFT code", "energy_above_hull_meV_per_atom": 68, "magnetic_order": "antiferromagnetic"}, "run_times": {"this_property": ["Our DFT code, r²SCAN+U+rVV10 single point with Bader charges (22 atoms, 80 k-points, spin-polarised): 37 s on 16 vCPUs (Intel Xeon)."]}}